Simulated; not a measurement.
{"formula": "Sc2Ga2Sn", "space_group": "P4/mbm", "property": "optical response and colour of a metal", "method": {"name": "r²SCAN", "program": "dft", "known_error": "In our tests on 21 metals, its reflectance near 633 nm missed the measured one by 4 percentage points in the median, but by 19 to 28 in copper, TiN and AuAl₂, and in an earlier test by 38 in VN."}, "notes": ["The spectrum is that of independent particles, without local fields or spin–orbit coupling. The free electrons' damping isn't calculated, but taken as 0.1 eV. The transitions between bands are smeared by 0.1 eV, and their lifetimes, which would smooth peaks and dips, are left out.", "A reflectance is a flat surface's at normal incidence, and the colour is that of its mirror reflection in daylight. They and ε are means over polarisations. The film is free-standing and has that mean ε, and the sunlight is AM1.5G. The sphere is far smaller than the wavelength, and a value for a range is a mean over photon energy. The dip is the lowest clear local minimum from 390 to 750 nm, and its place is only rough.", "The lowest plasmon is taken as the first energy at which ε₁ rises through zero with an ε₂ under 2, or under 5 if that zero is sharp. The strongest peak of energy loss can lie far higher. Over 8 eV ε₁ often grazes zero, so the plasmon can be many eV wide, and another zero could have counted. Its energy hasn't been tested against measurement."], "values": {"unscreened_plasma_energy_of_free_electrons_eV": 3.09, "least_unscreened_plasma_energy_over_polarisations_eV": 3.0, "polarisation_of_plasmon_and_onset": "none, as they are those of the mean ε", "lowest_plasmon_eV": 14.51, "interband_onset_eV": null, "reflectance_percent": {"450 nm": 55, "550 nm": 57, "633 nm": 54, "650 nm": 53}, "permittivity_at_633_nm": {"ε1": 4.2, "ε2": 26}, "dip_in_reflectance": {"wavelength_nm": 390, "reflectance_percent": 48}, "interband_ε2": {"0.5 eV": 75, "0.75 eV": 51, "1 eV": 31, "1.25 eV": 41, "1.5 eV": 28, "2 eV": 26, "3 eV": 14, "5 eV": 9.6}, "colour_CIELAB": {"L*": 80, "a*": -2, "b*": 1, "C*": 2}, "sunlight_absorbed_by_an_opaque_piece_percent": 42, "daylight_through_a_10_nm_film_percent": 18, "width_of_hyperbolic_range_eV": 0.0, "absorption_of_a_small_sphere_in_water_um2_per_um3": {"400 to 700 nm": 13, "700 to 1350 nm": 4.8}, "mean_interband_ε2_from_800_to_2500_nm": 43}, "structure": {"cell": {"a": 6.951, "c": 4.11}, "sites": [["Sc", "4g", 0.1724, 0.6724, 0], ["Ga", "4h", 0.3761, 0.8761, 0.5], ["Sn", "2b", 0, 0, 0.5]], "relaxed_in": "r²SCAN", "starting_structure": "a calculated one from the Alexandria database"}, "ground_state": {"method": "r²SCAN", "program": "dft", "energy_above_hull_meV_per_atom": 35, "magnetic_order": "none"}, "notes_on_the_results": {"notes": ["The free electrons' plasma energy is 3.09 eV (3.1 across c and 3.0 along c). The mean ε₁ first rises through zero at 0.32 eV, but with an ε₂ of 87 that is too damped to count as a plasmon. The lowest zero that is sharp, or has little loss, is the plasmon at 14.51 eV.", "Up to 8 eV, the mean ε₂ of the transitions between bands has a local peak of 76 at 0.5 eV. It is already over 1 at 0.3 eV, the lowest energy that is looked at, so no onset is given. A clear window, in which it stays under 1 just above the plasmon, is looked for only where the plasmon lies under 5 eV.", "At 633 nm, by axis, ε is 3.9 + 31i across c and 4.8 + 16i along c. Depending on the polarisation, it reflects 59% across c and 46% along c, a contrast of 13 points.", "The absorption of a small sphere of it in water has no strong, clear peak between 0.5 and 5 eV, but rises to 52 μm² per μm³ by 5 eV. The sphere's plasmon needs ε₁ near −3.5 and a small ε₂.", "From 2.10 eV to 4.37 eV, ε₁ is negative for one polarisation and positive for another, and that is the widest of several such stretches. But to count as hyperbolic it has to be larger in size than ε₂ in both, and no such range is 0.05 eV wide. Within that stretch it comes nearest at 3.36 eV, where ε is −5.5 + 18i across c and 3.6 + 12i along c."]}, "run_times": {"this_property": ["r²SCAN single point with independent-particle optics (10 atoms, 300 k-points, 150-point k-mesh for the optics, 142 bands, k·p interpolation between the k-points): 1.7 min on 4 vCPUs (AMD EPYC)."]}}